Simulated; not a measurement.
{"formula": "YAlO3", "space_group": "Pnma", "property": "the electronic and static permittivities, Born charges and optical vibrations at Γ", "method": {"name": "the dielectric response, starting from the crystal as relaxed in r²SCAN0", "program": "our DFT code", "run_in": "r²SCAN0", "as_run": ["Our DFT code calculated the response to a field and the vibrations at Γ by perturbation theory in r²SCAN0, for the relaxed crystal. The force constants come from a coarser k-mesh than usual, and are corrected by the change that r²SCAN shows between the two."], "by_quantity": ["birefringence: r²SCAN0, of the electrons alone, at long wavelengths; in size", "refractive index: r²SCAN0, of the electrons alone, at long wavelengths"], "in_general": "Perturbation theory gives the electronic permittivity and, except in most magnets, the Born charges. Where it can't take the ground state's functional, another stands in. Harmonic vibrations give the ions' part. Against measurements, r²SCAN's electronic permittivity was typically 5% off (HSE06's 2%), at worst 31% high or 66% low, and the top frequency 3%. Across 120 crystals, r²SCAN's static permittivity was typically 4% off below 20, and 21% above. Our DFT code gives the electrons' response and force constants. A repeat uses VASP. Our own scripts take slopes where runs give only forces or Berry phases, impose symmetry and sum rules, find the modes, and apply Gonze and Lee's formulas."}, "notes": ["Our DFT code calculated the response to a field and the vibrations at Γ by perturbation theory in r²SCAN0, for the relaxed crystal. The force constants come from a coarser k-mesh than usual, and are corrected by the change that r²SCAN shows between the two."], "structure": {"cell": {"a": 5.295, "b": 7.332, "c": 5.152}, "sites": [["Y", "4c", 0.0526, 0.25, 0.4882], ["Al", "4a", 0, 0, 0], ["O", "4c", 0.4789, 0.25, 0.5826], ["O", "8d", 0.2068, 0.5436, 0.7064]], "relaxed_in": "r²SCAN0", "starting_structure": "a calculated one from the Materials Project"}, "values": {"electronic_permittivity": 3.56, "static_permittivity": 15.8, "refractive_index": 1.886, "birefringence": 0.024, "lowest_optical_vibration_at_Γ_in_cm⁻¹": 134, "highest_vibration_at_Γ_without_the_longitudinal_shift_in_cm⁻¹": 765, "highest_vibration_at_Γ_with_the_longitudinal_shift_in_cm⁻¹": 794}, "notes_on_the_results": {"notes": ["Electronic permittivity ε∞, with the ions held: 3.56 along a, 3.51 along b and 3.60 along c, with a mean of 3.56. Well below the gap and above the vibrations, the mean gives a refractive index of 1.886, and the birefringence is 0.024.", "Born charges in e, as means over directions: Y +3.83, Al +2.97, O1 −2.27 (principal values −2.50, −2.34 and −1.99), O2 −2.27.", "Static permittivity, with the ions free and the cell held: 15.3 along a, 15.7 along b and 16.5 along c, with a mean of 15.8. Of the 12.2 that the ions add to the mean, 2.63 comes from the vibration at 230 cm⁻¹ (kinetic energy 52% O, 37% Y and 10% Al), 2.57 from that at 242 cm⁻¹ (45% O, 42% Y and 13% Al) and 2.07 from that at 259 cm⁻¹ (46% Y, 39% O and 15% Al). The lowest vibration that adds 0.1 or more is at 169 cm⁻¹ (83% Y and 12% Al), and adds 0.22. The polar vibrations' mean frequency, weighted by what each adds and taken over inverse squares, is 276 cm⁻¹.", "Optical vibrations at Γ, without the longitudinal shift, run from 134 to 765 cm⁻¹, and number 57. The lowest one's kinetic energy is 90% Y, and the highest one's 100% O. With the field that a long polar wave brings, the highest frequency in any direction is 794 cm⁻¹, and that vibration's kinetic energy is 63% O and 33% Al."]}, "run_times": {"this_calculation": ["Our DFT code, r²SCAN0 DFPT Γ-point phonons with their ground state (20 atoms, 24 k-points): 12 min on 16 vCPUs (Intel Xeon).", "Our DFT code, r²SCAN DFPT Γ-point phonons with their ground state, 2 runs (20 atoms): 19 s (54 k-points) and 30 s (24 k-points) on 16 vCPUs.", "Our DFT code, r²SCAN0 single point (20 atoms, 18 k-points): 8 s on 16 vCPUs (Intel Xeon).", "Our DFT code, r²SCAN0 DFPT permittivity and Born charges with their ground state (20 atoms, 18 k-points): 2.8 min on 16 vCPUs (Intel Xeon).", "Together these used 4.2 vCPU-hours."]}}